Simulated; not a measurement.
{"formula": "Al2SbP", "space_group": "I-42d", "property": "piezoelectric response", "method": {"name": "r²SCAN+rVV10, from the Berry phases and stresses of strained cells, the Born charges and the vibrations at Γ, at 0 K, with the response to a field in r²SCAN", "program": "dft", "known_error": "In our tests of r²SCAN on three crystals like wurtzite, d₃₃ was 2 to 20% from the measured one, and a soft crystal's coefficients, or those whose electrons' and atoms' parts largely cancel, can be much further off."}, "notes": ["The coefficients are the independent ones of one domain, in Voigt's notation, with x along a and y in the plane of a and b. e is for a held strain, and d for a free crystal.", "The values leave out spin–orbit coupling.", "The remaining notes are on the crystal's structure and ground state.", "The gap in r²SCAN+rVV10 is typically 20 to 30% too narrow, by our tests."], "caution": "Some of these results are doubtful; see the notes after them.", "structure": {"cell": {"a": 5.814, "c": 11.541}, "sites": [["Al", "8d", 0.2879, 0.25, 0.125], ["Sb", "4a", 0, 0, 0], ["P", "4b", 0, 0, 0.5]], "relaxed_in": "r²SCAN+rVV10", "starting_structure": "a calculated one from the Alexandria database"}, "values": {"largest_longitudinal_e_C_per_m2": 0.05, "largest_longitudinal_d_pC_per_N": 0.5, "largest_shear_d_pC_per_N": 0.9, "size_of_hydrostatic_d_pC_per_N": 0.0, "largest_longitudinal_g_mV_m_per_N": 5.1, "largest_thickness_coupling_k2_percent": 0.0, "largest_shear_thickness_coupling_k2_percent": 0.0, "largest_clamped_film_e31f_C_per_m2": 0.05, "largest_harvesting_figure_GPa": 0.0, "e_C_per_m2": {"e14": 0.04, "e36": 0.05}, "d_pC_per_N": {"d14": 0.8, "d36": 0.9}, "elastic_constants_GPa": {"C11": 110, "C12": 53.5, "C13": 54.5, "C33": 109, "C44": 53.0, "C66": 52.1}}, "ground_state": {"method": "r²SCAN+rVV10", "program": "dft", "energy_above_hull_meV_per_atom": 36, "magnetic_order": "none"}, "notes_on_the_results": {"notes": ["The longitudinal e is largest in size along (x, y, z) = (0.58, 0.58, 0.58), at +0.05 C/m². Of that, +0.72 comes from the electrons with the atoms held, and −0.67 from the atoms' shifts.", "A plate's most nearly longitudinal thickness vibration has a coupling k² of under 0.1%, however the plate is cut. A shear thickness vibration's k² is under 0.1% in any cut.", "In a film that its substrate holds in the plane, the transverse coefficient e₃₁,f, which is the charge on its faces for a stretch in the plane, is up to 0.05 C/m² in size, with the film's normal along c. The harvesting figure e₃₁,f²/ε is under 0.1 GPa.", "In size, the largest longitudinal d is 0.5 pC/N, along (x, y, z) = (0.58, 0.58, 0.58). The largest voltage coefficient g of a plate with electrodes on its faces, which is d over the free crystal's permittivity, both along its normal, is 5.1 mV m/N, along (x, y, z) = (0.58, 0.58, 0.58). The largest shear coefficient of any cut is 0.9 pC/N in size, with the field along c, and the shear in the plane normal to the field. The crystal isn't polar, so an equal pressure on all sides gives no polarisation.", "No total e here reaches 0.1 C/m², and two programs' values can differ by 0.02 C/m², so e and the figures that follow from it are rough."]}, "run_times": {"this_property": ["r²SCAN+rVV10 finite-difference Γ-point phonons with their ground state (8 atoms, 147 k-points): 46 s on 16 vCPUs (AMD EPYC).", "r²SCAN DFPT permittivity and Born charges with their ground state (8 atoms, 147 k-points, further k-points of its own for the field's response): 18 s on 16 vCPUs (AMD EPYC).", "r²SCAN+rVV10 single point with Berry-phase polarisation, 5 runs (8 atoms, 6×6×6 k-mesh): 36 to 58 s each on 4 vCPUs (AMD EPYC), summing to 3.9 min.", "Together these used 33 vCPU-minutes."]}}